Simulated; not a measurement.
{"formula": "Mg2Au6Sn", "space_group": "C2/m", "property": "relaxed structure and formation energy", "method": {"name": "r²SCAN", "program": "dft", "known_error": "On alloys and other crystals with few anions or none in our tests, it missed measured formation enthalpies by 0.05 eV per atom and volumes by 1.5% on average. Its competing phases and elements may have used any of our builds. Put on one zero, their energies agreed within 0.13 meV per atom in nine of ten, but about one magnetic run in fifty ended in another state."}, "notes": ["A learned potential took the relaxation's first steps, and DFT finished it. No distortion of lower symmetry was looked for, except any that an order of spins or orbitals brings, so the crystal may be unstable against one.", "The values with spin–orbit coupling rest on a further run, with no atom moved. All the others leave it out.", "The hull is built from a list of measured and predicted phases of these elements, in the same method. Most of those were relaxed by a learned potential and then loosely by DFT, which in a few left the potential's cell as it was.", "In our tests the cohesive energies of 22 transition metals missed by 0.4 eV per atom on average, and a compound carries its elements' errors in proportion.", "The states at the Fermi level are averaged over about 0.1 eV.", "A label such as Au1 counts that element's sites, in the structure's order.", "The formation energy is relative to hcp Mg, fcc Au and grey Sn.", "Our list of phases has no other structure of this formula, so none was compared.", "r²SCAN puts grey tin, the reference for Sn, about 0.1 eV per atom too far below white tin, the metal (against the real difference in Mehl et al., arXiv:2010.07168). So a metal's formation energy can be about 0.1 eV too high for each Sn atom, as our fit to measured intermetallics also finds, with a wide scatter. That changes its energy above the hull only where elemental Sn is a competing phase."], "values": {"formation_energy_eV_per_atom": -0.312, "energy_above_hull_meV_per_atom": 62, "cohesive_energy_eV_per_atom": 3.34, "band_gap_eV": 0.0, "states_at_fermi_level_per_eV_per_atom": 0.25, "unenhanced_sommerfeld_coefficient_mJ_per_K2_per_mol_of_atoms": 0.59, "density_g_per_cm3": 13.76, "volume_Å3_per_atom": 18.1, "magnetic_order": "none", "formation_energy_with_spin_orbit_eV_per_atom": -0.314, "band_gap_with_spin_orbit_eV": 0.0, "states_at_fermi_level_with_spin_orbit_per_eV_per_atom": 0.26, "dimensions_of_bonding": 3, "is_polar": false, "nearest_neighbours_Å": {"Mg–Au": 2.82, "Au–Au": 2.85, "Au–Sn": 2.88}, "neighbours": {"Mg": "10 Au at 2.82 to 3.06 Å and 2 Sn at 3.18 Å [cuboctahedron]", "Au1": "8 Au at 2.85 to 3.05 Å, 3 Mg (1 at 2.85 and 2 at 2.88 Å) and 1 Sn at 2.89 Å [cuboctahedron]", "Au2": "3 Mg (1 at 2.82 and 2 at 2.86 Å) and 9 Au at 2.85 to 3.00 Å [cuboctahedron]", "Au3": "3 Sn (2 at 2.88 and 1 at 2.97 Å), 5 Au (1 at 2.89, 2 at 3.04 and 2 at 3.05 Å) and 4 Mg (2 at 2.94, 1 at 3.02 and 1 at 3.06 Å)", "Sn": "8 Au (4 at 2.88, 2 at 2.89 and 2 at 2.97 Å) and 4 Mg at 3.18 Å [cuboctahedron]"}, "lowest_mixture_of_other_formulas": [{"formula": "MgAu3", "space_group": "Cmcm", "share_of_atoms": 0.741, "formation_energy_eV_per_atom": -0.408, "structure_is_from": "the Materials Project"}, {"formula": "AuSn", "space_group": "P6_3/mmc", "share_of_atoms": 0.148, "formation_energy_eV_per_atom": -0.13, "structure_is_from": "the Materials Project"}, {"formula": "MgAuSn", "space_group": "F-43m", "share_of_atoms": 0.111, "formation_energy_eV_per_atom": -0.473, "structure_is_from": "the Materials Project"}], "energy_above_that_mixture_meV_per_atom": 62}, "structure": {"cell": {"a": 9.04, "b": 4.268, "c": 8.721, "beta": 104.54}, "sites": [["Mg", "4i", 0.3144, 0, 0.7568], ["Au", "4i", 0.011, 0, 0.3337], ["Au", "4i", 0.3356, 0, 0.44], ["Au", "4i", 0.3392, 0, 0.1091], ["Sn", "2a", 0, 0, 0]], "relaxed_in": "r²SCAN", "before_relaxation": {"source": "a calculated one from the Alexandria database", "space_group": "C2/m", "cell": {"a": 9.113, "b": 4.323, "c": 8.791, "beta": 104.28}, "sites": [["Mg", "4i", 0.3146, 0, 0.7568], ["Au", "4i", 0.0107, 0, 0.334], ["Au", "4i", 0.3357, 0, 0.4401], ["Au", "4i", 0.3398, 0, 0.1089], ["Sn", "2a", 0, 0, 0]]}}, "notes_on_the_results": {"notes": ["No lower state came from starting with parallel spins."]}, "run_times": {"relaxation_and_ground_state": ["The learned potential PET-MAD, first guess at the structure, which DFT may not use (9 atoms): 14 s on 4 vCPUs (AMD EPYC).", "r²SCAN single point, 2 runs (9 atoms): 16 s (200 k-points, light settings) and 23 s (60 k-points, spin-polarised) on 4 vCPUs (Intel Xeon).", "r²SCAN single point, 3 runs (9 atoms): from 7 s (200 k-points, spin-polarised, light settings) to 22 s (576 k-points) on 16 vCPUs (Intel Xeon), summing to 38 s.", "r²SCAN relaxation, 2 runs (9 atoms, 5 steps): 13 s (240 k-points) and 32 s (576 k-points) on 16 vCPUs (Intel Xeon).", "r²SCAN single point with band energies (9 atoms, 288 k-points, bands at 368 k-points): 14 s on 16 vCPUs (Intel Xeon).", "r²SCAN single point with density of states (9 atoms, 144 k-points, 1,152-point k-mesh for the density of states): 10 s on 16 vCPUs (AMD EPYC).", "r²SCAN+SOC single point with density of states (9 atoms, 144 k-points, 1,152-point k-mesh for the density of states): 67 s on 16 vCPUs (Intel Xeon).", "Together these used 50 vCPU-minutes."]}}